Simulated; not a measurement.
{"formula": "Ba2Fe5Ge4", "space_group": "P-1", "property": "plasma frequency and Fermi velocity", "method": {"name": "r²SCAN", "program": "The DFT code and BoltzTraP2 26.3.1", "known_error": "In our tests on 28 metals, its plasma frequencies missed the measured ones by 13% in the median and were mostly too high, most of all in the magnets Fe and FeSn, at 1.7 and 2.6 times the measured."}, "notes": ["BoltzTraP2 interpolated the bands from 5670 irreducible k-points. The sums over the Fermi surface are at 300 K, without spin–orbit coupling. The plasma frequency is Drude's, unscreened. All electrons are taken to have one mean free path λ, which isn't calculated. Correlations that make electrons heavier are left out.", "These are the figures of the magnetic order that is given, and can change much with that order.", "The remaining notes are on the crystal's structure and ground state.", "r²SCAN puts the magnetic metals Cr, Fe and Co too low in energy beside many of their compounds, so one that has been made can seem unstable, most of all where that element is among its competing phases.", "r²SCAN can give a metal moments that are too large, or that the real one lacks, and can choose the wrong order."], "caution": "The crystal's structure or ground state is in some doubt; see the notes after the results.", "structure": {"cell": {"a": 4.041, "b": 6.598, "c": 9.143, "alpha": 78.97, "beta": 78.81, "gamma": 73.27}, "sites": [["Ba", "2i", 0.3277, 0.7151, 0.6324], ["Fe", "1a", 0, 0, 0], ["Fe", "2i", 0.1836, 0.6136, 0.0709], ["Fe", "2i", 0.4659, 0.8475, 0.1761], ["Ge", "2i", 0.0497, 0.2464, 0.6857], ["Ge", "2i", 0.3331, 0.23, 0.0813]], "relaxed_in": "r²SCAN", "starting_structure": "a guess, made by putting other elements into another crystal's structure, and relaxing or resizing it with learned potentials"}, "values": {"plasma_frequency_eV": 1.16, "rms_fermi_velocity_1e5_m_per_s": 1.82, "resistivity_times_mean_free_path_1e-16_ohm_m2": 71.8, "lowest_plasma_frequency_eV": 0.75, "highest_plasma_frequency_eV": 1.46, "resistivity_times_mean_free_path_along_best_axis_1e-16_ohm_m2": 48.4, "resistivity_times_mean_free_path_along_worst_axis_1e-16_ohm_m2": 145}, "ground_state": {"method": "r²SCAN", "program": "dft", "energy_above_hull_meV_per_atom": 112, "magnetic_order": "antiferromagnetic"}, "notes_on_the_results": {"notes": ["The plasma frequency is 1.46 eV at 24° from [1−10], 1.15 at 5° from [110] and 0.75 at 7° from the normal to the ab plane, with a root mean square of 1.16. On their own k-mesh, these sums have 0.32 states per eV and atom at the Fermi level.", "The resistivity times λ is 48.4 × 10⁻¹⁶ Ω m² at 21° from [1−10], 70.4 at 9° from [110] and 145 at 8° from the normal to the ab plane, with a harmonic mean of 71.8.", "The remaining notes are on the crystal's structure and ground state.", "The crystal's relaxation began in space group C2/m with 11 atoms in the primitive cell, and didn't keep that symmetry.", "Against the structure on which the magnetic orders were first compared, the lowest one's relaxation strains the crystal by up to 2.5% and shifts atoms by up to 0.12 Å."]}, "run_times": {"this_property": ["r²SCAN single point with band energies, 27 runs (22 atoms, 320 k-points, spin-polarised): from 1.8 min (bands at 341 k-points) to 8.2 min (bands at 320 k-points) on 16 vCPUs, summing to 1.7 h.", "BoltzTraP2, band interpolation and Boltzmann transport, 4 runs (22 atoms): from 3 s (14 bands, 91 irreducible k-points) to 16 s (16 bands, 1,850 irreducible k-points) on 4 vCPUs (AMD EPYC), summing to 27 s.", "BoltzTraP2, band interpolation and Boltzmann transport (22 atoms, 16 bands, 5,670 irreducible k-points): 73 s on 32 vCPUs (AMD EPYC).", "Together these used 28 vCPU-hours."]}}